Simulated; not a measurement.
{"formula": "CaYCuSeS2", "space_group": "Cmcm", "property": "Seebeck coefficient against doping and temperature", "of": {"carriers": "holes"}, "method": {"name": "Boltzmann equation at a constant relaxation time, on HSE06's bands with spin–orbit coupling, as our own script fitted them to its levels and r²SCAN's", "program": "The DFT code and BoltzTraP2 26.3.1", "known_error": "In our only tests with gaps over 1 eV in r²SCAN, on three oxides and TiCoSb, whose gaps reach 2.2 eV, it fell short of all 14 measured coefficients, typically by a third. Our checks add no k-points between the lines that a note describes, so a value can occasionally be off by several times what they show, above all where many bands cross near an edge, as in a supercell."}, "notes": ["Each mass is that of one parabolic band with as many holes and the same conductivity or Seebeck coefficient.", "The values without an axis are for grains of all orientations side by side.", "While one sign of carrier conducts, the coefficient depends on how the relaxation time changes with energy, and not on its length. The second set of values has scattering in proportion to the density of states, which in doped crystals missed measurements by more, nearly always falling short, and sometimes had the wrong sign.", "The highest power factor is sought among the dopings of 10¹⁷ to 10²¹ per cm³ that give the coefficient the carriers' own sign, and leave the Fermi level within 0.5 eV of the gap.", "Doping only moves the Fermi level in the static crystal's bands, which is crude at 10²¹ per cm³. Phonon drag and polarons are left out, and whether the crystal can be so doped or so heated isn't calculated.", "The remaining notes are on the crystal's structure and ground state.", "r²SCAN puts Cu's and Ag's filled d levels too high, so such a compound's gap is typically 0.6 to 1.1 eV too narrow, and can close."], "values": {"net_doping_per_cm3": [1e+18, 1e+19, 1e+20, 1e+21], "seebeck_coefficient_microvolt_per_K": {"300 K": [530, 336, 173, 61], "600 K": [656, 459, 269, 105], "900 K": [713, 515, 319, 137]}, "seebeck_coefficient_with_scattering_by_density_of_states_microvolt_per_K": {"300 K": [443, 250, 92, 41], "600 K": [567, 371, 190, 70], "900 K": [639, 441, 251, 94]}, "seebeck_coefficient_by_axis_microvolt_per_K": {"a": {"300 K": [532, 339, 176, 60], "600 K": [658, 461, 271, 106], "900 K": [716, 518, 322, 141]}, "b": {"300 K": [519, 324, 154, 54], "600 K": [644, 447, 260, 127], "900 K": [733, 536, 344, 190]}, "c": {"300 K": [529, 335, 171, 64], "600 K": [654, 457, 268, 102], "900 K": [707, 509, 313, 126]}}, "conductivity_over_relaxation_time_1e18_per_ohm_m_s": {"300 K": [0.03, 0.3, 2.7, 24], "600 K": [0.026, 0.26, 2.5, 23], "900 K": [0.024, 0.24, 2.4, 22]}, "conductivity_over_relaxation_time_by_axis_1e18_per_ohm_m_s": {"a": {"300 K": [0.046, 0.46, 4.2, 38], "600 K": [0.041, 0.4, 4.0, 36], "900 K": [0.037, 0.37, 3.7, 34]}, "b": {"300 K": [0.0046, 0.045, 0.39, 2.7], "600 K": [0.0035, 0.034, 0.33, 2.8], "900 K": [0.0032, 0.032, 0.31, 3.1]}, "c": {"300 K": [0.04, 0.4, 3.6, 32], "600 K": [0.034, 0.34, 3.3, 30], "900 K": [0.031, 0.31, 3.1, 27]}}, "undoped_seebeck_coefficient_microvolt_per_K": {"900 K": -283}, "undoped_seebeck_coefficient_with_scattering_by_density_of_states_microvolt_per_K": {"900 K": -832}, "undoped_seebeck_coefficient_by_axis_microvolt_per_K": {"a": {"900 K": -409}, "b": {"900 K": -918}, "c": {"900 K": 246}}, "undoped_conductivity_over_relaxation_time_1e18_per_ohm_m_s": {"900 K": 2e-05}, "undoped_conductivity_over_relaxation_time_by_axis_1e18_per_ohm_m_s": {"a": {"900 K": 3.6e-05}, "b": {"900 K": 7.2e-06}, "c": {"900 K": 1.7e-05}}, "undoped_carriers_of_each_sign_per_cm3": {"900 K": 320000000000000.0}, "fermi_level_below_the_valence_band_top_eV": {"300 K": [-0.09, -0.03, 0.05, 0.2], "600 K": [-0.25, -0.13, 0.0, 0.19], "900 K": [-0.44, -0.26, -0.07, 0.16]}, "conductivity_mass_in_electron_masses": {"300 K": [0.93, 0.94, 1.0, 1.2], "600 K": [1.1, 1.1, 1.1, 1.2], "900 K": [1.2, 1.2, 1.2, 1.3]}, "seebeck_mass_in_electron_masses": {"300 K": [1.3, 1.4, 1.6, 2.1], "600 K": [1.8, 1.8, 1.8, 1.9], "900 K": [1.8, 1.8, 1.8, 1.8]}, "highest_power_factor_over_relaxation_time_1e10_W_per_m_K2_s": {"300 K": 11, "600 K": 28, "900 K": 42}, "doping_at_that_power_factor_per_cm3": {"300 K": 4e+20, "600 K": 6e+20, "900 K": 7e+20}, "seebeck_coefficient_at_that_power_factor_microvolt_per_K": {"300 K": 101, "600 K": 144, "900 K": 163}, "gap_of_these_bands_eV": 2.05}, "structure": {"cell": {"a": 3.881, "b": 12.866, "c": 10.539}, "sites": [["Ca", "4c", 0, 0.2316, 0.25], ["Y", "4a", 0, 0, 0], ["Cu", "4c", 0, 0.5242, 0.25], ["Se", "4c", 0, 0.9058, 0.25], ["S", "8f", 0, 0.3651, 0.5788]], "relaxed_in": "r²SCAN", "starting_structure": "a calculated one from the Open Quantum Materials Database"}, "ground_state": {"method": "r²SCAN", "program": "dft", "energy_above_hull_meV_per_atom": 11, "magnetic_order": "none"}, "notes_on_the_results": {"notes": ["The bands are r²SCAN's, corrected by a fit to HSE06's own levels at 39 k-points. Near the edges the fit misses a point that is left out of it by about 3 meV, on average.", "The bands have a gap of 2.05 eV, against a gap of 1.43 eV in r²SCAN with spin–orbit coupling.", "Within 0.3 eV of their top, the valence bands have maxima at Γ (one valley) and at Γ (one valley, 0.08 eV lower).", "The sums count the calculated bands' states within 1.2 eV of the band edges, with BoltzTraP2's limit on the Fermi function's argument (fd._FD_XMAX) set to 60. For the second set, our script finds the mean squared velocity at each energy in bins of 0.005 meV, on up to eight randomly shifted k-meshes.", "BoltzTraP2 interpolated the bands from 248 k-points that symmetry leaves distinct, and misses further points near the edges by about 1 meV. The crystal's lattice planes lie up to 10.5 Å apart, so each k-point near a band edge was put on a line of 12 across the zone, at right angles to those planes. As a check, the sums were repeated with lines of half as many, and with a Fourier series that is smoother from one line to the next, each time with other random shifts. That changes the given tables of Seebeck coefficients and conductivities by 4% or less, with a coefficient's size taken as at least 86 μV/K and at most 500.", "The undoped values hang on the gap, and the coefficient above all on the assumption that electrons and holes have the same relaxation time. At 900 K they hold only for a perfect crystal, since a real one's defects can outnumber so few carriers. At 300 and 600 K so few carriers cross the gap that they aren't given."]}, "run_times": {"this_property": ["r²SCAN+SOC single point with band energies, 5 runs (12 atoms, 48 k-points): from 10 s (bands at 3 k-points) to 34 s (bands at 63 k-points) on 16 vCPUs (AMD EPYC), summing to 85 s.", "Gaussian-process model of a hybrid's correction to the bands, 3 runs: 1 s each on 4 vCPUs (Intel Xeon), summing to 3 s.", "HSE06+SOC single point with band energies, 2 runs (12 atoms, 20 k-points, light settings): 94 s (bands at 12 k-points) and 1.9 min (bands at 18 k-points) on 16 vCPUs (AMD EPYC).", "r²SCAN+SOC single point with band energies, 2 runs (12 atoms, 48 k-points): 39 s (bands at 82 k-points) and 82 s (bands at 81 k-points) on 16 vCPUs (Intel Xeon).", "BoltzTraP2, band interpolation and Boltzmann transport, 3 runs (12 atoms, 8 bands): from 7 s to 9 s (both of those: 248 irreducible k-points) on 4 vCPUs (AMD EPYC), summing to 24 s.", "BoltzTraP2, band interpolation and search for valleys (12 atoms, 8 bands, 91 irreducible k-points): 3 s on 4 vCPUs (AMD EPYC).", "Together these used 1.9 vCPU-hours."]}}